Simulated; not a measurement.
{"formula": "AgBiP2Se6", "space_group": "R-3", "property": "dielectric response", "method": {"name": "r²SCAN perturbation theory for the field, and r²SCAN+rVV10 finite displacements for the vibrations, at 0 K", "program": "dft", "known_error": "In our tests of r²SCAN on salts of Pb or Bi, without spin–orbit coupling, the static permittivity was typically 17% from the measured one and up to 68% (12 crystals), and no electronic permittivity under 10 was compared with a measurement."}, "notes": ["The indices and the reflectance, at normal incidence, hold well below the gap and above the vibrations, and the polarisability is by Clausius and Mossotti's relation. A single permittivity is a mean over directions, and the single index and the reflectance follow from the mean electronic permittivity. The principal indices are listed lowest first, and the birefringence is their spread.", "Tensors have x along a and y in the plane of a and b, and a Born tensor is that of the atom at its site's listed position, with a row for each direction of the field. An element's sites are numbered in the structure's order.", "The listed frequencies are harmonic, at Γ and transverse, with each degenerate set given once. Stability away from Γ wasn't calculated.", "The remaining notes are on the crystal's structure and ground state.", "r²SCAN+rVV10 puts Cu's and Ag's filled d levels too high, so such a compound's gap is typically 0.6 to 1.1 eV too narrow, and can close.", "With spin–orbit coupling a gap in r²SCAN+rVV10 is usually too narrow, so it needn't be nearer the real one than the gap without."], "caution": "Some of these results are doubtful; see the notes after them.", "values": {"static_permittivity": 19.1, "electronic_permittivity": 9.01, "ionic_permittivity": 10.1, "refractive_index": 3.0, "principal_refractive_indices": [2.515, 3.217, 3.217], "birefringence": 0.703, "reflectance_below_the_gap": 0.25, "electronic_polarisability_Å3_per_formula_unit": 44.6, "static_permittivity_tensor": [[24.8, 0, 0], [0, 24.8, 0], [0, 0, 7.73]], "electronic_permittivity_tensor": [[10.4, 0, 0], [0, 10.4, 0], [0, 0, 6.32]], "born_charges_e": [{"site": "Ag", "mean": 1.44, "tensor": [[1.82, -0.02, 0], [0.02, 1.82, 0], [0, 0, 0.69]]}, {"site": "Bi", "mean": 4.8, "tensor": [[5.84, -0.19, 0], [0.19, 5.84, 0], [0, 0, 2.71]]}, {"site": "P1", "mean": 1.97, "tensor": [[2.92, -1.07, 0], [1.07, 2.92, 0], [0, 0, 0.06]]}, {"site": "P2", "mean": 1.88, "tensor": [[2.79, 1.18, 0], [-1.18, 2.79, 0], [0, 0, 0.07]]}, {"site": "Se1", "mean": -1.68, "tensor": [[-2.58, 0.61, 0.2], [1.05, -1.92, -0.7], [0.07, -0.52, -0.55]]}, {"site": "Se2", "mean": -1.68, "tensor": [[-2.63, -0.49, 0.32], [-0.99, -1.77, 0.74], [0.25, 0.18, -0.63]]}], "infrared_active_frequencies_cm-1": [19, 38, 64, 74, 85, 91, 111, 112, 119, 139, 146, 160, 182, 214, 298, 426, 438, 454], "permittivity_that_each_adds": [0.08, 2.63, 0.53, 0.04, 4.28, 0.26, 0.02, 0.75, 0.42, 0.0, 0.44, 0.03, 0.06, 0.0, 0.01, 0.43, 0.11, 0.0], "other_optical_frequencies_cm-1": [22, 24, 36, 41, 69, 80, 91, 101, 112, 115, 120, 143, 145, 158, 182, 212, 297, 426, 437, 453], "highest_polar_longitudinal_frequency_cm-1": 454}, "measured": ["The measured highest Raman-active phonon that isn't an LO mode is 461 cm⁻¹, at room temperature, by Raman spectroscopy, on a thin flake (Ummah et al., Advanced Science, 2025).", "A measured frequency includes anharmonicity, which a harmonic one leaves out, and a mode that the measurement doesn't see can lie higher.", "Measured: highest zone-centre phonon 462 cm⁻¹ (single crystal, Raman).", "Measured: highest zone-centre phonon 461 cm⁻¹ (300 K, micro-Raman)."], "structure": {"cell": {"a": 6.665, "c": 40.044}, "sites": [["Ag", "6c", 0, 0, 0.0932], ["Bi", "6c", 0, 0, 0.4125], ["P", "6c", 0, 0, 0.2223], ["P", "6c", 0, 0, 0.2789], ["Se", "18f", 0.0009, 0.3746, 0.6274], ["Se", "18f", 0.0113, 0.6475, 0.8716]], "relaxed_in": "r²SCAN+rVV10", "starting_structure": "a measured one from the Crystallography Open Database"}, "ground_state": {"method": "r²SCAN+rVV10", "program": "dft", "energy_above_hull_meV_per_atom": 0, "magnetic_order": "none"}, "notes_on_the_results": {"notes": ["Of the 10.1 that the ions add to the mean permittivity, 4.28 comes from the vibration at 85 cm⁻¹ (kinetic energy 51% Bi and 43% Se) and 2.63 from that at 38 cm⁻¹ (55% Ag and 38% Se). The polar vibrations' mean frequency, weighted by what each adds and taken over inverse squares, is 61 cm⁻¹. That leaves out those under 38 cm⁻¹, which together add only 0.08.", "The lowest optical vibration's kinetic energy is 48% Ag, 32% Se and 19% Bi, and the highest one's 94% P.", "The lowest frequency is too near zero to tell whether the crystal would distort, since for such a vibration a real one under 20 cm⁻¹ can't be told from an imaginary one.", "The structure's symmetry forbids piezoelectricity.", "The remaining notes are on the crystal's structure and ground state.", "The ground state's band edges weren't searched for again with spin–orbit coupling, so its gap with that may be too wide."]}, "run_times": {"this_property": ["r²SCAN+rVV10 finite-difference Γ-point phonons with their ground state (20 atoms, 32 k-points): 3.7 min on 16 vCPUs (AMD EPYC).", "r²SCAN DFPT permittivity and Born charges with their ground state (20 atoms, 32 k-points, further k-points of its own for the field's response): 3.0 min on 16 vCPUs (AMD EPYC).", "Together these used 1.8 vCPU-hours."]}}